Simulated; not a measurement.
{"formula": "SrLaRh2In4", "space_group": "Amm2", "property": "orbital make-up of the electronic states", "method": {"name": "r²SCAN, with Löwdin's projections of the states", "program": "our DFT code", "known_error": "In our tests on 61 crystals, our DFT code and VASP agreed within 0.05 eV on a centre and 1 point on a share nine times in ten, but another choice of orbitals often changes a share by 10 to 60% of itself, and typically moves a centre by 0.1 eV, or by 0.3 for an early metal's d and 0.7 for a metal's p."}, "notes": ["Our DFT code projects the states on free atoms' orbitals, made orthogonal by Löwdin's method, and our own script averages over energy, so counts and shares are approximate.", "A shell's centre is the mean energy of the middle 80% of its filled states, over all its element's atoms, and its marks are the means around their 10% and 90% points. Its count includes its share of the bonds, so a formally empty shell has one too.", "Energies are from the Fermi level, and states are counted down to −12 eV, or −17 for La 5d, In 5s and In 5p. A shell may have gaps between its marks, so its centre is a mean and needn't be a level. Weight in a distant band can pull a mark far out, and the centre too.", "Densities of states are of both spins, and are converged to about 5%, except beside narrow peaks and in dips. Those at the Fermi level are averaged over about 0.1 eV, so beside a steep edge they take in its tail.", "The rest of the states lies in shells that aren't named, such as most elements' outer s, or in no orbital, as between the atoms. Most metals' empty p shells aren't projected on, so their neighbours' counts and shares take in part of that weight.", "The empty d shell of Sr is projected on for the shares, and not for the counts.", "The d shells of Sr and La are wide enough to take in part of the neighbours' states, so their weight in the filled states and at the Fermi level can be too high.", "The f shell of La is empty in the free atom, so its count is mixed in from other states, and its weight in the filled states and at the Fermi level depends much on the projection.", "These states are calculated without spin–orbit coupling, which would split In 5p."], "values": {"filled_shells": {"La 5d": {"electrons_per_atom": 2.1, "centre_eV": -2.59, "lower_mark_eV": -6.1, "upper_mark_eV": -0.5}, "La 4f": {"electrons_per_atom": 0.2, "centre_eV": -1.69, "lower_mark_eV": -3.6, "upper_mark_eV": -0.4}, "Rh 4d": {"electrons_per_atom": 8.5, "centre_eV": -2.2, "lower_mark_eV": -3.5, "upper_mark_eV": -1.1}, "In 5s": {"electrons_per_atom": 1.1, "centre_eV": -5.91, "lower_mark_eV": -7.8, "upper_mark_eV": -2.4}, "In 5p": {"electrons_per_atom": 2.1, "centre_eV": -2.65, "lower_mark_eV": -6.1, "upper_mark_eV": -0.6}}, "states_at_the_fermi_level_per_eV_per_atom": 0.42, "mean_states_per_eV_per_atom_in_ranges_from_the_fermi_level": {"−1.5 to 0 eV": 0.61, "−0.3 to 0 eV": 0.41, "0 to 0.3 eV": 0.42, "0 to 1.5 eV": 0.44}, "shares_at_the_fermi_level_percent": {"In 5p": 38, "Rh 4d": 23, "La 5d": 15, "Sr 4d": 8, "In 5s": 7, "La 4f": 2, "the rest": 8}, "states_at_the_fermi_level_per_eV_per_atom_of_its_element": {"Sr 4d": 0.28, "La 5d": 0.51, "La 4f": 0.064, "Rh 4d": 0.38, "In 5s": 0.056, "In 5p": 0.32}}, "structure": {"cell": {"a": 8.005, "b": 4.504, "c": 10.427}, "sites": [["Sr", "2a", 0, 0, 0], ["La", "2b", 0.5, 0, 0.1182], ["Rh", "2a", 0, 0, 0.2762], ["Rh", "2b", 0.5, 0, 0.8589], ["In", "4c", 0.1972, 0, 0.7155], ["In", "4c", 0.3004, 0, 0.4079]], "relaxed_in": "r²SCAN", "starting_structure": "a calculated one from the Open Quantum Materials Database"}, "ground_state": {"method": "r²SCAN", "program": "our DFT code", "energy_above_hull_meV_per_atom": 2, "magnetic_order": "none"}, "notes_on_the_results": {"notes": ["Within 1.5 eV of the Fermi level the density of states, per eV and atom and averaged over about 0.1 eV, is highest (1.00) at the lower end of that range. Within 1.5 eV of the Fermi level it is lowest (0.32) at +1.30 eV."]}, "run_times": {"this_property": ["Our DFT code, r²SCAN single point with density of states, 2 runs (8 atoms, 405 k-points, 2,048-point k-mesh for the density of states): 58 to 59 s each on 16 vCPUs (AMD EPYC).", "Of these, the runs added for the analysis of the shells (methods run: r²SCAN) used 16 vCPU-minutes.", "Of these, the runs added for the analysis of the Fermi level (methods run: r²SCAN) used 15 vCPU-minutes.", "A calculation may also rest on runs that weren't added for it."]}}